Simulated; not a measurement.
{"subject": "A step of wet etching: the Si–O bond of Si(CH₃)₂(OH)–OH, attacked in water by HF₂⁻, with 3 further water molecules", "context": "The cluster is a free molecule that stands for one site of a low-k organosilicate, with no lattice to hold it. The etchant is met in buffered and dilute HF. Clusters and etchants are crossed systematically, so this needn't be a workable etch, and one step's rate isn't a film's etch rate.", "cluster_smiles": "C[Si:1](C)(O)[OH:2]", "etchant_smiles": "[F-:3].F", "numbered_atoms": "1 is the centre, 2 leaves it, and 3 or an atom like it attacks. Protons on N, O, S and halogens are free to move, so the names are of the starting forms.", "total_charge": -1, "method": {"search": "A learned potential (OrbMol-v2), with a correction for the solvent that we fitted to DFT, searched at random for the complexes, intermediates and saddles, with protons passing directly or by way of the other molecules. It kept only paths on which the named etchant breaks the named bond, though a water may bind the centre too, and which leave the cluster's other bonds whole. So an attack by another of the molecules, on another bond or on a capping group may be faster. Most of that search ran on a quicker network that we taught to copy the potential, which then refined the lowest. All structures are closed shells, so no path by way of radicals, or of the solid's own electrons and holes, was searched.", "structures_and_vibrations": "B3LYP-D4 in PySCF, in a C-PCM continuum of water with SMD's radii (but at least 2 Å for metals), then converged the lowest candidates, followed each saddle downhill to both its ends by relaxations in short steps, and gave the vibrations, by differences of its forces. Its basis is def2-SVP on H to F, and def2-TZVP on heavier atoms without the main groups' f functions, with diffuse functions on N, chalcogens and halogens. Every structure, vibration and energy here is from DFT or beyond. ", "energies": "Final energies are single points by PySCF, in the def2-TZVPD basis with density fitting, in SMD's continuum of water at 25 °C, with SMD18's radii for Br and I and at least 2 Å for each metal. Elements past Kr have def2's scalar-relativistic core potentials, and there is no other relativity, no spin–orbit coupling and no counterpoise correction. The second continuum is C-PCM, with 1.2 times the van der Waals radii (1.32 Å for H, and at least 2.4 Å for metals) and no surface tensions. The values in a vacuum are on the same structures. There most ions with two or more negative charges don't bind their last electrons, which only the basis holds in. CCSD(T) is a composite estimate of its basis limit in a vacuum, with ωB97M-V's solvation energy added: Hartree–Fock in quadruple zeta, MP2's correlation extrapolated from triple and quadruple zeta (both by PySCF), and Psi4's DLPNO-CCSD(T) less its local MP2 in triple zeta, with its normal cut-offs, but for a tight one on pairs and looser ones on triples. The bases are jun-cc-pV(n+d)Z for H, B to F and Al to Cl, cc-pwCVnZ for the d block, and aug-cc-pwCVnZ less its highest diffuse shell for the heavier p block, with core potentials from Cu on. The d block's outer cores and the heavier p block's d shells are correlated, and other cores are frozen. On 14 small reactions of ours, the local approximation was 0.014 eV (0.6% of their mean size) from canonical CCSD(T) on average, and at most 0.04 eV (3%), and bound every complex a little too weakly.", "charges_and_bond_orders": "Charges, Wiberg's bond orders (both in intrinsic atomic orbitals) and frontier levels are ωB97M-V's in SMD. Atoms are numbered by their lines in that point's own structure, and angles are in degrees.", "free_energies": "A free energy adds to each method's energy the zero-point and thermal terms of a rigid rotor and harmonic oscillator, with Grimme's free-rotor entropy for soft modes, at 1 mol/L. Each state is the lowest arrangement that was found for it, with no symmetry number or entropy of conformers, so values are for one bond. Changes of conformer and of hydrogen bonds, the moves of protons away from an intermediate's centre or within the reactants' and products' complexes, and a metal's uptake of water are all taken to be fast.", "barriers_and_rates": "The barrier is the largest rise in free energy along the path, from the separate reactants, their complex, or any intermediate that is reached before that rise's top. B3LYP-D4, with estimated thermal terms, judges which minima off the path are so reached. But where such a minimum seemed deep enough to raise the barrier, and its way in lay within about 30 kJ/mol of that top, ωB97M-V at 25 °C settles it for all methods. Every method's barrier is along the path that is lowest by ωB97M-V, which needn't be its own lowest. Rates are Eyring's, with no tunnelling or recrossing. The continuum is that of pure water at 25 °C at every temperature, which is a rough stand-in for a hot or concentrated bath, and its own entropy is counted in the energy. Bringing molecules together costs a gas's entropy here, so a barrier from the separate reactants probably grows too fast with temperature, by roughly 15 kJ/mol in 100 K, and these rates give no reliable activation energy."}, "known_errors": "These calculations missed their check against measurements, in every method. On 31 measured rates of molecules in water, ωB97M-V's barriers are 13 kJ/mol (17%) off on average, which is over a hundredfold in rate. It orders 49 of 53 clearly different pairs of molecules' rates rightly, but its differences are about as far off as the measured ones are large. Against 19 etch rates of Si, Ge and their compounds, each taken as one site's barrier, it's 27 kJ/mol (30%) off, and orders only 16 of 21 clear pairs rightly, so it doesn't predict selectivities. Its 22 activation energies are 30 kJ/mol (51%) too low on average. No molecule tested an oxidation, fluoride's attack on Si, or any bond of Si or Ge but Si–O, and nothing tested HfO₂, ZrO₂, a low-k film or any III–V compound but AlN. For Si–O bonds, ωB97M-V's barriers are 13 kJ/mol (19%) too high on average for four methylsiloxanes with H₃O⁺ and OH⁻, but 30 (30%) too low against six etch rates of silica. In our own tests, three new searches in place of the one, with an earlier and less thorough way of following them up, moved 102 barriers by 4 kJ/mol (6%) on average, 13 of them by over 10, and by at most 26. Converging and vibrating the structures again in a triple-zeta basis on every atom moved 21 smaller cases' barriers by 1.2 kJ/mol (1.4%) on average, and by at most 4. The forces leave out the grid's response. Adding it, on a finer grid, moved 34 structures' free energies by 0.3 kJ/mol on average (0.4% of a typical barrier), and by at most 3.", "separate_reactants": {"about": "The zero of every level is the cluster alone at 1 mol/L, and the etchant together with its waters at 1 mol/L, each in the continuum. The etchant's waters are arranged as in a further search, for forms with fewer hydrogen bonds, whose softer vibrations lower the free energy. ", "cluster": {"centre": "Si2", "centre's_charge": 1.74, "centre's_neighbours": [{"atoms": "Si2–O5", "group": "OH, which leaves", "length_ang": 1.668, "bond_order": 0.74, "charge": -0.92, "hydrogen_bonds_accepted": 0}, {"atoms": "Si2–C1", "group": "CH₃", "length_ang": 1.849, "bond_order": 0.83, "charge": -0.93, "angle_from_the_leaving_atom": 106}, {"atoms": "Si2–C3", "group": "CH₃", "length_ang": 1.857, "bond_order": 0.8, "charge": -0.94, "angle_from_the_leaving_atom": 110}, {"atoms": "Si2–O4", "group": "OH", "length_ang": 1.668, "bond_order": 0.74, "charge": -0.92, "hydrogen_bonds_accepted": 0, "angle_from_the_leaving_atom": 110}], "highest_filled_eV": -10.526, "lowest_empty_eV": 0.818}, "etchant_with_its_waters": {"molecules": "HF₂⁻ + 3 H₂O", "highest_filled_eV": -11.33, "imaginary_modes_counted_as_real_per_cm": ["52i"]}}, "mechanism": "associative: the centre takes a new group, and the bond breaks afterwards", "lowest_path_found": [{"point": "the reactants' complex", "molecules": "SiC₂H₈O₂ + HF₂⁻ + 3 H₂O", "free_energy_at_25_C_kJ_per_mol": {"ωB97M-V": 26.1, "PBE0-D3(BJ)": 20.9, "r²SCAN-D4": 15.4, "LC-ωPBE-D3(BJ)": 30.9, "CCSD(T)": 30.8, "ωB97M-V in C-PCM": 19.6}, "energy_without_thermal_terms_by_ωB97M-V_kJ_per_mol": -50.4, "centre": "Si2", "centre's_charge": 1.71, "centre's_neighbours": [{"atoms": "Si2–O5", "group": "OH, which leaves", "length_ang": 1.666, "bond_order": 0.74, "charge": -0.91, "hydrogen_bonds_accepted": 1}, {"atoms": "Si2–C1", "group": "CH₃", "length_ang": 1.854, "bond_order": 0.82, "charge": -0.93, "angle_from_the_leaving_atom": 105}, {"atoms": "Si2–C3", "group": "CH₃", "length_ang": 1.854, "bond_order": 0.82, "charge": -0.93, "angle_from_the_leaving_atom": 111}, {"atoms": "Si2–O4", "group": "OH", "length_ang": 1.666, "bond_order": 0.74, "charge": -0.91, "hydrogen_bonds_accepted": 1, "angle_from_the_leaving_atom": 109}]}, {"point": "saddle 1", "what": "Between the two ends of its descents, Si2–F7 forms and H18 moves from F6 to O5.", "unstable_mode_per_cm": "139i", "that_mode_mostly_changes": ["Si2–F7"], "free_energy_at_25_C_kJ_per_mol": {"ωB97M-V": 72.2, "PBE0-D3(BJ)": 76.8, "r²SCAN-D4": 68.8, "LC-ωPBE-D3(BJ)": 78.9, "CCSD(T)": 77.9, "ωB97M-V in C-PCM": 75.9}, "energy_without_thermal_terms_by_ωB97M-V_kJ_per_mol": 6.5, "centre": "Si2", "centre's_charge": 1.7, "centre's_neighbours": [{"atoms": "Si2–O5", "group": "OH, which leaves", "length_ang": 1.751, "bond_order": 0.58, "charge": -0.83, "hydrogen_bonds_accepted": 1}, {"atoms": "Si2–C1", "group": "CH₃", "length_ang": 1.862, "bond_order": 0.82, "charge": -0.91, "angle_from_the_leaving_atom": 98}, {"atoms": "Si2–C3", "group": "CH₃", "length_ang": 1.861, "bond_order": 0.82, "charge": -0.91, "angle_from_the_leaving_atom": 100}, {"atoms": "Si2–O4", "group": "OH", "length_ang": 1.682, "bond_order": 0.71, "charge": -0.88, "hydrogen_bonds_accepted": 1, "angle_from_the_leaving_atom": 95}, {"atoms": "Si2–F7", "group": "F", "length_ang": 2.287, "bond_order": 0.18, "charge": -0.67, "hydrogen_bonds_accepted": 2, "angle_from_the_leaving_atom": 172}], "other_changing_bonds": [{"atoms": "O5–H18", "length_ang": 1.394, "bond_order": 0.27}, {"atoms": "F6–H18", "length_ang": 1.021, "bond_order": 0.54}], "other_imaginary_modes_counted_as_real_per_cm": ["26i"]}, {"point": "intermediate 1", "what": "an adduct", "molecules": "SiC₂H₉O₂F + F⁻ + 3 H₂O", "free_energy_at_25_C_kJ_per_mol": {"ωB97M-V": 55.2, "PBE0-D3(BJ)": 60.3, "r²SCAN-D4": 50.6, "LC-ωPBE-D3(BJ)": 64.9, "CCSD(T)": 60.9, "ωB97M-V in C-PCM": 51.5}, "energy_without_thermal_terms_by_ωB97M-V_kJ_per_mol": -27.2, "note": "It's the same molecule as intermediate 2, but for its conformer and any protons away from the centre, with a like group named as the one that leaves. So no saddle need be crossed between them.", "centre": "Si2", "centre's_charge": 1.73, "centre's_neighbours": [{"atoms": "Si2–O5", "group": "OH₂, which leaves", "length_ang": 2.072, "bond_order": 0.3, "charge": -0.75, "hydrogen_bonds_accepted": 0}, {"atoms": "Si2–C1", "group": "CH₃", "length_ang": 1.871, "bond_order": 0.8, "charge": -0.91, "angle_from_the_leaving_atom": 85}, {"atoms": "Si2–C3", "group": "CH₃", "length_ang": 1.871, "bond_order": 0.8, "charge": -0.92, "angle_from_the_leaving_atom": 86}, {"atoms": "Si2–O4", "group": "OH", "length_ang": 1.696, "bond_order": 0.7, "charge": -0.88, "hydrogen_bonds_accepted": 1, "angle_from_the_leaving_atom": 84}, {"atoms": "Si2–F6", "group": "F", "length_ang": 1.725, "bond_order": 0.5, "charge": -0.66, "hydrogen_bonds_accepted": 0, "angle_from_the_leaving_atom": 176}]}, {"point": "saddle 2", "what": "Between the two ends of its descents, Si2–O5 breaks.", "unstable_mode_per_cm": "100i", "that_mode_mostly_changes": ["Si2–O5"], "free_energy_at_25_C_kJ_per_mol": {"ωB97M-V": 56.2, "PBE0-D3(BJ)": 62.4, "r²SCAN-D4": 52.7, "LC-ωPBE-D3(BJ)": 67.4, "CCSD(T)": 62.7, "ωB97M-V in C-PCM": 53.6}, "energy_without_thermal_terms_by_ωB97M-V_kJ_per_mol": -24.5, "centre": "Si2", "centre's_charge": 1.74, "centre's_neighbours": [{"atoms": "Si2–O5", "group": "OH₂, which leaves", "length_ang": 2.325, "bond_order": 0.2, "charge": -0.78, "hydrogen_bonds_accepted": 0}, {"atoms": "Si2–C1", "group": "CH₃", "length_ang": 1.864, "bond_order": 0.81, "charge": -0.92, "angle_from_the_leaving_atom": 82}, {"atoms": "Si2–C3", "group": "CH₃", "length_ang": 1.863, "bond_order": 0.82, "charge": -0.92, "angle_from_the_leaving_atom": 82}, {"atoms": "Si2–O4", "group": "OH", "length_ang": 1.684, "bond_order": 0.71, "charge": -0.88, "hydrogen_bonds_accepted": 1, "angle_from_the_leaving_atom": 81}, {"atoms": "Si2–F6", "group": "F", "length_ang": 1.692, "bond_order": 0.54, "charge": -0.64, "hydrogen_bonds_accepted": 0, "angle_from_the_leaving_atom": 177}]}, {"point": "the products' complex", "molecules": "SiC₂H₇OF + F⁻ + 4 H₂O", "free_energy_at_25_C_kJ_per_mol": {"ωB97M-V": 17.0, "PBE0-D3(BJ)": 15.5, "r²SCAN-D4": 7.4, "LC-ωPBE-D3(BJ)": 25.2, "CCSD(T)": 19.6, "ωB97M-V in C-PCM": 14.9}, "energy_without_thermal_terms_by_ωB97M-V_kJ_per_mol": -59.8, "centre": "Si2", "centre's_charge": 1.77, "centre's_neighbours": [{"atoms": "Si2–O5", "group": "OH₂, which leaves", "length_ang": 3.894, "bond_order": 0, "charge": -0.82, "hydrogen_bonds_accepted": 1}, {"atoms": "Si2–C1", "group": "CH₃", "length_ang": 1.846, "bond_order": 0.83, "charge": -0.93}, {"atoms": "Si2–C3", "group": "CH₃", "length_ang": 1.849, "bond_order": 0.82, "charge": -0.94}, {"atoms": "Si2–O4", "group": "OH", "length_ang": 1.636, "bond_order": 0.81, "charge": -0.92, "hydrogen_bonds_accepted": 1}, {"atoms": "Si2–F6", "group": "F", "length_ang": 1.653, "bond_order": 0.58, "charge": -0.59, "hydrogen_bonds_accepted": 1}]}], "barrier": {"at_25_C_kJ_per_mol": {"ωB97M-V": 72.2, "PBE0-D3(BJ)": 76.8, "r²SCAN-D4": 68.8, "LC-ωPBE-D3(BJ)": 78.9, "CCSD(T)": 77.9, "ωB97M-V in C-PCM": 75.9}, "range_over_the_methods_kJ_per_mol": 10.1, "that_range_as_percent_of_ωB97M-V's_barrier": 14, "by_ωB97M-V_it_runs": "from the separate reactants to saddle 1", "its_parts_by_ωB97M-V_kJ_per_mol": {"energy_in_a_vacuum": -32.3, "the_continuum": 38.7, "zero_point_energy": 10.1, "thermal_enthalpy": -2.5, "minus_T_times_entropy": 58.1}, "the_same_rise_by_the_structures'_B3LYP-D4_kJ_per_mol": 79.6}, "rates": [{"celsius": 25, "barrier_by_ωB97M-V_kJ_per_mol": 72.2, "log10_of_the_rate_per_second_with_1_mol_per_L_of_etchant": {"ωB97M-V": 0.1, "PBE0-D3(BJ)": -0.7, "r²SCAN-D4": 0.7, "LC-ωPBE-D3(BJ)": -1.0, "CCSD(T)": -0.9, "ωB97M-V in C-PCM": -0.5}, "log10_of_the_dilute_rate_constant_from_the_separate_reactants_by_ωB97M-V_L_per_mol_s": 0.1}, {"celsius": 80, "barrier_by_ωB97M-V_kJ_per_mol": 83.1, "log10_of_the_rate_per_second_with_1_mol_per_L_of_etchant": {"ωB97M-V": 0.6, "PBE0-D3(BJ)": -0.1, "r²SCAN-D4": 1.1, "LC-ωPBE-D3(BJ)": -0.4, "CCSD(T)": -0.3, "ωB97M-V in C-PCM": 0.0}}], "another_path": {"mechanism": "associative: the centre takes a new group, and the bond breaks afterwards", "points": ["the reactants' complex", {"point": "saddle 3", "what": "Between the two ends of its descents, Si2–F6 forms and H19 moves from F7 to O4.", "unstable_mode_per_cm": "134i", "that_mode_mostly_changes": ["Si2–F6"], "free_energy_at_25_C_kJ_per_mol": {"ωB97M-V": 73.6, "PBE0-D3(BJ)": 78.3, "r²SCAN-D4": 70.2, "LC-ωPBE-D3(BJ)": 80.4, "CCSD(T)": 79.7, "ωB97M-V in C-PCM": 77.0}, "energy_without_thermal_terms_by_ωB97M-V_kJ_per_mol": 7.9, "centre": "Si2", "centre's_charge": 1.7, "centre's_neighbours": [{"atoms": "Si2–O5", "group": "OH, which leaves", "length_ang": 1.682, "bond_order": 0.71, "charge": -0.88, "hydrogen_bonds_accepted": 1}, {"atoms": "Si2–C1", "group": "CH₃", "length_ang": 1.863, "bond_order": 0.82, "charge": -0.91, "angle_from_the_leaving_atom": 116}, {"atoms": "Si2–C3", "group": "CH₃", "length_ang": 1.861, "bond_order": 0.82, "charge": -0.91, "angle_from_the_leaving_atom": 118}, {"atoms": "Si2–O4", "group": "OH", "length_ang": 1.746, "bond_order": 0.59, "charge": -0.83, "hydrogen_bonds_accepted": 1, "angle_from_the_leaving_atom": 96}, {"atoms": "Si2–F6", "group": "F", "length_ang": 2.314, "bond_order": 0.17, "charge": -0.68, "hydrogen_bonds_accepted": 2, "angle_from_the_leaving_atom": 77}], "other_changing_bonds": [{"atoms": "O4–H19", "length_ang": 1.398, "bond_order": 0.27}, {"atoms": "F7–H19", "length_ang": 1.019, "bond_order": 0.55}], "other_imaginary_modes_counted_as_real_per_cm": ["67i"]}, {"point": "intermediate 2", "what": "an adduct", "molecules": "SiC₂H₉O₂F + F⁻ + 3 H₂O", "free_energy_at_25_C_kJ_per_mol": {"ωB97M-V": 57.6, "PBE0-D3(BJ)": 63.7, "r²SCAN-D4": 52.9, "LC-ωPBE-D3(BJ)": 67.4, "CCSD(T)": 63.9, "ωB97M-V in C-PCM": 56.3}, "energy_without_thermal_terms_by_ωB97M-V_kJ_per_mol": -25.9, "note": "It's the same molecule as intermediate 1, but for its conformer and any protons away from the centre, with a like group named as the one that leaves. So no saddle need be crossed between them.", "centre": "Si2", "centre's_charge": 1.73, "centre's_neighbours": [{"atoms": "Si2–O5", "group": "OH, which leaves", "length_ang": 1.694, "bond_order": 0.7, "charge": -0.88, "hydrogen_bonds_accepted": 1}, {"atoms": "Si2–C1", "group": "CH₃", "length_ang": 1.87, "bond_order": 0.8, "charge": -0.91, "angle_from_the_leaving_atom": 119}, {"atoms": "Si2–C3", "group": "CH₃", "length_ang": 1.871, "bond_order": 0.8, "charge": -0.92, "angle_from_the_leaving_atom": 118}, {"atoms": "Si2–O4", "group": "OH₂", "length_ang": 2.077, "bond_order": 0.3, "charge": -0.75, "hydrogen_bonds_accepted": 0, "angle_from_the_leaving_atom": 84}, {"atoms": "Si2–F6", "group": "F", "length_ang": 1.726, "bond_order": 0.49, "charge": -0.66, "hydrogen_bonds_accepted": 0, "angle_from_the_leaving_atom": 92}]}, "intermediate 1", "saddle 2", "the products' complex"], "barrier_at_25_C_kJ_per_mol": {"ωB97M-V": 73.6, "PBE0-D3(BJ)": 78.3, "r²SCAN-D4": 70.2, "LC-ωPBE-D3(BJ)": 80.4, "CCSD(T)": 79.7, "ωB97M-V in C-PCM": 77.0}}, "net_reaction": {"about": "That bond's reaction with the neutral reagent, between separate molecules in the continuum with no explicit water, each at 1 mol/L but for water, which is pure. Against eight measured equilibria, ωB97M-V's net reactions are 28 kJ/mol (109%) too favourable for the four in which HF replaces a borate's OH, and 6 (47%) off on average for the rest. Against the NBS tables (Wagman et al., J. Phys. Chem. Ref. Data 11, Suppl. 2, 1982), ωB97M-V in SMD hydrates a lone HF 14 kJ/mol (43%) too weakly, and a water 4 kJ/mol (16%) too strongly, which by itself makes the side with HF too high.", "smiles": "C[Si](C)(O)O + F >> C[Si](C)(O)F + O", "free_energy_at_25_C_kJ_per_mol": {"ωB97M-V": -42.7, "PBE0-D3(BJ)": -41.2, "r²SCAN-D4": -44.8, "LC-ωPBE-D3(BJ)": -41.8, "CCSD(T)": -42.2, "ωB97M-V in C-PCM": -40.1}, "energy_without_thermal_terms_by_ωB97M-V_kJ_per_mol": -51.4}, "other_saddles_or_held_points": {"about": "These are the structures' own B3LYP-D4 energies, with no thermal terms, above the reactants' complex. None is on the paths above.", "list": [{"between": ["the products' complex", "an adduct"], "is_a_saddle": true, "energy_kJ_per_mol": 69.3, "changing_bonds_ang": ["Si–O 1.91", "O–H 1.23", "F–H 1.12"]}, {"between": ["the reactants' complex", "an adduct"], "is_a_saddle": true, "energy_kJ_per_mol": 69.8, "changing_bonds_ang": ["Si–F 2.21"]}]}, "starts_in_the_search": 9300, "series": ["Si–OH, with OH or CH₃ on the centre, in which what changes is the number of CH₃ groups on the centre", "Si(CH₃)₂(OH)–OH with each etchant"], "structures_ang": {"the separate cluster": ["C 1.542 0.029 0.908", "Si 0.007 0.351 -0.070", "C -1.054 -1.139 -0.388", "O 0.514 1.004 -1.518", "O -0.861 1.484 0.795", "H 1.293 -0.378 1.901", "H 2.119 0.958 1.053", "H 2.187 -0.698 0.390", "H -1.390 -1.589 0.561", "H -0.496 -1.903 -0.954", "H -1.950 -0.868 -0.972", "H -0.137 1.092 -2.231", "H -1.775 1.659 0.525"], "the reactants' complex": ["C -2.104 0.921 -1.550", "Si -0.341 0.854 -0.979", "C 0.759 2.130 -1.754", "O 0.349 -0.618 -1.339", "O -0.403 1.039 0.675", "F 1.777 0.574 2.109", "F 0.950 -1.077 3.491", "O -1.422 -1.191 2.051", "O -0.938 -2.716 -0.174", "O 2.862 -0.747 -0.024", "H -2.564 1.889 -1.289", "H -2.699 0.121 -1.079", "H -2.165 0.796 -2.643", "H 0.380 3.145 -1.549", "H 0.805 1.995 -2.847", "H 1.784 2.060 -1.356", "H -0.104 -1.423 -0.974", "H 0.442 0.953 1.187", "H 1.348 -0.313 2.868", "H -0.655 -1.281 2.654", "H -1.225 -0.353 1.575", "H -0.333 -3.443 0.039", "H -1.123 -2.270 0.692", "H 2.050 -0.771 -0.572", "H 2.569 -0.275 0.785"], "saddle 1": ["C 0.729 -0.202 -1.234", "Si -0.254 -0.603 0.296", "C 0.436 -1.752 1.587", "O -1.374 0.529 0.838", "O -1.432 -1.658 -0.454", "F -2.578 -1.044 -2.489", "F 1.086 0.999 1.229", "O 0.958 3.280 -0.045", "O -2.915 1.549 -1.281", "O 3.558 0.183 1.314", "H 1.808 -0.219 -1.023", "H 0.518 -0.920 -2.041", "H 0.479 0.807 -1.598", "H 1.015 -1.234 2.361", "H 1.091 -2.494 1.099", "H -0.385 -2.309 2.071", "H -0.920 1.242 1.316", "H -2.092 -1.322 -1.635", "H 1.017 2.407 0.427", "H 0.504 3.075 -0.875", "H 3.529 -0.749 1.055", "H -2.399 1.260 -0.497", "H -2.074 -2.064 0.149", "H -2.915 0.759 -1.851", "H 2.609 0.481 1.279"], "intermediate 1": ["C 1.506 1.162 -2.053", "Si 0.380 -0.285 -1.679", "C -1.439 -0.262 -2.119", "O 0.919 -1.423 -0.542", "O -0.173 0.797 0.000", "F 0.881 -1.273 -3.001", "F -2.037 0.027 1.561", "O 1.625 1.078 2.035", "O -1.052 -2.405 1.217", "O -0.544 0.538 3.605", "H 2.170 1.374 -1.199", "H 0.909 2.071 -2.231", "H 2.131 0.979 -2.939", "H -1.865 0.746 -2.004", "H -1.611 -0.602 -3.151", "H -1.997 -0.932 -1.444", "H 1.348 -2.182 -0.965", "H 0.561 0.912 0.656", "H -0.953 0.476 0.555", "H 2.229 0.321 2.084", "H 0.910 0.882 2.695", "H -1.500 -1.541 1.397", "H -0.327 -2.144 0.609", "H -1.183 0.363 2.853", "H -0.888 1.321 4.059"], "saddle 2": ["C 1.461 1.373 -1.994", "Si 0.369 -0.126 -1.801", "C -1.460 -0.034 -2.145", "O 0.864 -1.262 -0.662", "O -0.265 1.000 0.132", "F 0.867 -1.016 -3.151", "F -2.070 -0.035 1.701", "O 1.677 0.978 2.144", "O -1.151 -2.391 0.973", "O -0.447 0.197 3.684", "H 0.851 2.283 -2.102", "H 2.108 1.281 -2.880", "H 2.102 1.508 -1.110", "H -1.824 1.001 -2.057", "H -1.690 -0.401 -3.157", "H -2.021 -0.646 -1.422", "H 1.355 -2.001 -1.053", "H 0.492 1.039 0.760", "H -1.001 0.599 0.674", "H 2.262 0.220 2.000", "H 0.982 0.650 2.771", "H -1.566 -1.544 1.279", "H -0.423 -2.076 0.397", "H -0.351 -0.684 4.076", "H -1.119 0.085 2.945"], "the products' complex": ["C -3.052 -0.795 -1.127", "Si -1.560 -0.645 -0.050", "C -1.844 -0.887 1.760", "O -0.787 0.760 -0.377", "O 1.317 0.759 -2.268", "F -0.550 -1.869 -0.516", "F 0.729 1.803 1.316", "O 2.299 -1.398 -0.755", "O 2.267 2.868 -0.585", "O 2.367 -0.161 1.698", "H -3.792 -0.022 -0.864", "H -3.526 -1.782 -1.005", "H -2.783 -0.666 -2.188", "H -2.513 -0.104 2.151", "H -0.894 -0.838 2.317", "H -2.310 -1.867 1.955", "H -0.186 1.181 0.333", "H 0.481 0.806 -1.757", "H 1.720 2.549 0.174", "H 1.413 -1.797 -0.727", "H 2.382 -0.957 0.128", "H 2.057 2.214 -1.284", "H 1.781 0.006 -1.836", "H 3.230 0.218 1.919", "H 1.754 0.622 1.589"], "saddle 3": ["C -1.159 2.147 0.280", "Si -0.716 0.341 0.168", "C 0.039 -0.338 -1.392", "O -2.280 -0.421 0.019", "O -0.310 -0.402 1.621", "F 1.429 1.115 0.564", "F -2.493 -2.771 -0.507", "O 2.257 2.916 -1.115", "O 3.126 -0.867 0.373", "O -0.382 -3.204 1.401", "H -0.724 2.606 1.180", "H -0.762 2.689 -0.594", "H -2.251 2.292 0.304", "H 0.564 -1.284 -1.179", "H -0.742 -0.547 -2.140", "H 0.766 0.360 -1.827", "H -2.928 -0.195 0.704", "H 0.559 -0.084 1.917", "H -2.421 -1.777 -0.296", "H 2.811 2.442 -1.752", "H 1.939 2.214 -0.483", "H 2.480 -0.113 0.435", "H 2.598 -1.608 0.041", "H -1.091 -3.277 0.736", "H -0.308 -2.235 1.543"], "intermediate 2": ["C -0.601 1.944 -1.170", "Si 0.877 0.943 -0.612", "C 2.010 0.089 -1.832", "O -0.303 -0.756 -0.793", "O 0.981 0.493 1.018", "F 1.876 2.329 -0.364", "F -2.336 -0.889 0.719", "O -2.745 1.453 1.777", "O -0.355 -1.541 2.345", "O 0.855 -3.004 0.348", "H -0.342 2.461 -2.110", "H -1.516 1.361 -1.341", "H -0.817 2.730 -0.427", "H 1.477 -0.106 -2.777", "H 2.902 0.692 -2.054", "H 2.341 -0.887 -1.441", "H -1.145 -0.764 -0.229", "H 1.504 1.118 1.541", "H 0.167 -1.585 -0.533", "H -2.060 2.026 1.403", "H -2.585 0.564 1.355", "H -1.198 -1.392 1.845", "H 0.197 -0.797 2.011", "H 0.424 -2.652 1.167", "H 0.392 -3.832 0.153"]}, "run_times": ["search by a learned potential (OrbMol-v2) plus a model of solvation (25 atoms): 767 s on 32 vCPUs (Intel Xeon).", "convergence of saddles, with the descents to their ends, by B3LYP-D4 in C-PCM water, in PySCF, 5 runs (25 atoms): 341 to 528 s each on 8 vCPUs (AMD EPYC, Intel Xeon).", "relaxation of the lowest candidates by B3LYP-D4 in C-PCM water, in PySCF, 4 runs (25 atoms): 319 to 352 s each on 8 vCPUs (AMD EPYC, Intel Xeon).", "vibrations by B3LYP-D4 in C-PCM water, in PySCF, 7 runs (25 atoms): 417 to 692 s each on 16 vCPUs (AMD EPYC, Intel Xeon).", "def2-TZVPD single points in PySCF, in four functionals in SMD water, and in ωB97M-V also in C-PCM and a vacuum, 14 runs (2 to 25 atoms): 11 to 768 s each on 4 vCPUs (AMD EPYC, Intel Xeon).", "search by a learned potential (OrbMol-v2) plus a model of solvation, 3 runs (12 to 13 atoms): 17 to 333 s each on 16 vCPUs (AMD EPYC).", "relaxation of the lowest candidates by B3LYP-D4 in C-PCM water, in PySCF, 5 runs (2 to 13 atoms): 12 to 119 s each on 4 vCPUs (AMD EPYC).", "vibrations by B3LYP-D4 in C-PCM water, in PySCF, 5 runs (2 to 13 atoms): 7 to 189 s each on 4 vCPUs (AMD EPYC).", "search by a learned potential (OrbMol-v2) plus a model of solvation, 2 runs (2 to 3 atoms): 10 to 11 s each on 4 vCPUs (AMD EPYC)."]}